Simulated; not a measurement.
{"formula": "BiSbP", "space_group": "P-1", "property": "orbital make-up of the electronic states", "method": {"name": "r²SCAN+rVV10, with Löwdin's projections of the states", "program": "our DFT code", "known_error": "In our tests on 61 crystals, our DFT code and VASP agreed within 0.05 eV on a centre and 1 point on a share nine times in ten, but another choice of orbitals often changes a share by 10 to 60% of itself, and typically moves a centre by 0.1 eV, or by 0.3 for an early metal's d and 0.7 for a metal's p."}, "notes": ["Our DFT code projects the states on free atoms' orbitals, made orthogonal by Löwdin's method, and our own script averages over energy, so counts and shares are approximate.", "A shell's centre is the mean energy of the middle 80% of its filled states, over all its element's atoms, and its marks are the means around their 10% and 90% points. Its count includes its share of the bonds, so a formally empty shell has one too.", "Energies are from the Fermi level, and states are counted down to −17 eV. A shell may have gaps between its marks, so its centre is a mean and needn't be a level. Weight in a distant band can pull a mark far out, and the centre too.", "Densities of states are of both spins, and are converged to about 5%, except beside narrow peaks and in dips. Those at the Fermi level are averaged over about 0.1 eV, so beside a steep edge they take in its tail.", "The rest of the states lies in shells that aren't named, such as most elements' outer s, or in no orbital, as between the atoms.", "These states are calculated without spin–orbit coupling, which would split Bi 6p and Sb 5p."], "values": {"filled_shells": {"Bi 6s": {"electrons_per_atom": 1.9, "centre_eV": -11.19, "lower_mark_eV": -13.2, "upper_mark_eV": -5.9}, "Bi 6p": {"electrons_per_atom": 3.0, "centre_eV": -3.31, "lower_mark_eV": -8.3, "upper_mark_eV": -1.2}, "Sb 5s": {"electrons_per_atom": 1.8, "centre_eV": -9.41, "lower_mark_eV": -12.4, "upper_mark_eV": -4.1}, "Sb 5p": {"electrons_per_atom": 3.1, "centre_eV": -3.51, "lower_mark_eV": -8.5, "upper_mark_eV": -1.2}, "P 3p": {"electrons_per_atom": 3.4, "centre_eV": -4.04, "lower_mark_eV": -9.3, "upper_mark_eV": -1.5}}, "states_at_the_fermi_level_per_eV_per_atom": 0.17, "mean_states_per_eV_per_atom_in_ranges_from_the_fermi_level": {"−1.5 to 0 eV": 0.3, "−0.3 to 0 eV": 0.15, "0 to 0.3 eV": 0.22, "0 to 1.5 eV": 0.49}, "shares_at_the_fermi_level_percent": {"Bi 6p": 35, "Sb 5p": 30, "P 3p": 15, "Sb 5s": 7, "Bi 6s": 5, "the rest": 8}, "states_at_the_fermi_level_per_eV_per_atom_of_its_element": {"Bi 6s": 0.024, "Bi 6p": 0.18, "Sb 5s": 0.035, "Sb 5p": 0.16, "P 3p": 0.08}}, "structure": {"cell": {"a": 4.489, "b": 6.371, "c": 6.969, "alpha": 110.81, "beta": 103.24, "gamma": 101.68}, "sites": [["Bi", "2i", 0.1259, 0.4218, 0.3081], ["Sb", "2i", 0.2017, 0.9095, 0.3183], ["P", "2i", 0.4579, 0.8295, 0.0124]], "relaxed_in": "r²SCAN+rVV10", "starting_structure": "a calculated one from the Alexandria database"}, "ground_state": {"method": "r²SCAN+rVV10", "program": "our DFT code", "energy_above_hull_meV_per_atom": 93, "magnetic_order": "none"}, "notes_on_the_results": {"notes": ["Within 1.5 eV of the Fermi level the density of states, per eV and atom and averaged over about 0.1 eV, is highest (0.71) at +1.20 eV. Within 1.5 eV of the Fermi level it is lowest (0.14) at −0.05 eV.", "The remaining notes are on the crystal's structure and ground state.", "Spin–orbit coupling takes the ground state's density of states at the Fermi level from 0.17 to 0.13 per eV per atom."]}, "run_times": {"this_property": ["Our DFT code, r²SCAN+rVV10 single point with density of states (6 atoms, 378 k-points, 2,112-point k-mesh for the density of states): 71 s on 16 vCPUs (Intel Xeon)."]}}